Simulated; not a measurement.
{"formula": "Cs3OsO5", "space_group": "Cmcm", "property": "refractive index and optical absorption", "method": {"name": "r²SCAN by independent particles, moved to HSE06's gap, without excitons, local fields, phonons or spin–orbit coupling", "program": "dft", "known_error": "We have no test on magnets, and in our tests on 54 other crystals with direct gaps over 1.2 eV, it missed the refractive index measured below the gap by 3% on average."}, "notes": ["Spin–orbit coupling, which is left out, may change the gap and this spectrum.", "The onsets share the error of HSE06's gap. In our one test on a magnet of a 4d or 5d metal HSE06's gap was about 2 eV wider than the measured one, and in 44 magnetic insulators of 3d metals it missed by 0.7 eV on average.", "Coordinates of k are in the reciprocal axes of the conventional cell.", "The remaining notes are on the crystal's structure and ground state.", "The magnetic orders were compared without spin–orbit coupling, which is strong on Os, and can change which is lowest.", "r²SCAN can choose the wrong magnetic order, or give one to a crystal that really has none."], "caution": "Some of these results are doubtful; see the notes after them.", "values": {"refractive_index_at_long_wavelengths": 1.95, "electronic_permittivity": 3.82, "refractive_index_at_589_nm": 2.01, "refractive_index_at_589_nm_by_polarisation": {"along a": 2.19, "along b": 1.89, "along c": 1.95}, "birefringence_at_long_wavelengths": 0.198, "birefringence_at_589_nm": 0.305, "abbe_number": null, "onset_of_direct_absorption_at_1_per_μm_eV": 1.63, "onset_above_band_gap_eV": 0.16, "onset_of_direct_absorption_at_10_per_μm_eV": 2.35, "direct_absorption_at_589_nm_per_μm": 0, "efficiency_of_an_ideal_solar_cell_0.5_μm_thick_by_direct_absorption_percent": 12.7}, "structure": {"cell": {"a": 9.757, "b": 8.721, "c": 9.121}, "sites": [["Cs", "4c", 0, 0.2014, 0.25], ["Cs", "8e", 0.2723, 0, 0], ["Os", "4c", 0, 0.7475, 0.25], ["O", "4c", 0, 0.5392, 0.25], ["O", "8f", 0, 0.1608, 0.5758], ["O", "8g", 0.1924, 0.7452, 0.25]], "relaxed_in": "r²SCAN", "starting_structure": "a guess, made by putting other elements into another crystal's structure, and relaxing or resizing it with learned potentials"}, "ground_state": {"method": "r²SCAN", "program": "dft", "energy_above_hull_meV_per_atom": 0, "magnetic_order": "antiferromagnetic"}, "notes_on_the_results": {"notes": ["Every transition is moved up by 1.21 eV, which makes the least direct gap 1.47 eV, as in HSE06. That is also its band gap.", "The transition across r²SCAN's least direct gap, at the zone-boundary point k = (1, 0, 0), is forbidden or nearly so: its Kane energy 2|p|²/m is under 0.01 eV. The first transition at that point whose mean Kane energy is 1 eV or more lies 2.72 eV higher.", "Some polarisation reaches 1 per μm at 1.50 eV, but from 2.04 to 2.30 eV none does, and only at 2.34 eV do they all. By axis, it is first reached at 2.34 eV along a, 1.82 eV along b and 1.50 eV along c. In between, the strongest absorption falls back to 0.00 per μm, at 2.19 eV.", "Up to 8 eV, the mean ε₂, smoothed by 0.1 eV, has 5 peaks, of which the lowest in energy and the most prominent are 0.28 at 1.9 eV, 7.5 at 4.3 eV, 1.8 at 5.7 eV and 2.8 at 6.7 eV.", "The mean index doesn't rise from 656 nm to 486, where it is 2.08 and 1.97, so it has no Abbe number.", "Sunlight (AM1.5G) offers 30.1 mA/cm² above the band gap of 1.47 eV, of which a film 500 nm thick on a mirror, with no reflection at its front, absorbs 12.1. With only the radiative loss of a perfect absorber with that gap, a film's efficiency would be 12.7%. That is as uncertain as the absorption near the edge.", "The shift exceeds the gap that it corrects, so the strength of the absorption near the edge is uncertain. Where that absorption is strong, the index is uncertain too, even at long wavelengths. In a magnet one shift for all transitions is crude, and those within an ion's own shell, which colour many such crystals, are missing. If p, d or f levels of Os form a band edge, spin–orbit coupling mixes them, which can brighten a weak or forbidden transition, though not one that parity forbids, and can shrink the spread between polarisations.", "A weaker band lies below the main absorption, and the onset at 1 per μm may be either's.", "HSE06 can hold up moments and open a false gap in a compound of a 4d or 5d metal that is really a metal, as many ruthenates and molybdates are.", "The remaining notes are on the crystal's structure and ground state.", "Without a U, the gap in r²SCAN of a compound with moments on an open d shell can be several times too narrow."]}, "run_times": {"this_property": ["HSE06 single point (18 atoms, 32 k-points, spin-polarised): 91 s on 16 vCPUs (Intel Xeon).", "r²SCAN single point with independent-particle optics (18 atoms, 108 k-points, 157 bands, k·p interpolation between the k-points, spin-polarised): 2.0 min on 16 vCPUs (Intel Xeon).", "r²SCAN single point with independent-particle optics (18 atoms, 108 k-points, 1 k-point for the optics, 33 empty bands, spin-polarised): 78 s on 16 vCPUs (Intel Xeon).", "Together these used 78 vCPU-minutes."]}}